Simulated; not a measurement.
{"material": "amorphous Al₀.₈Ti₀.₂O₁.₆ on 4H-SiC", "family": "amorphous insulators on GaN and silicon carbide", "design": {"channel": "4H-SiC", "host": "Al", "guest": "Ti", "share": 0.2, "nitrogen": 0}, "what": "one periodic stack of amorphous Al₀.₈Ti₀.₂O₁.₆ and 4H-SiC(0001), with two interfaces", "formula": "Al32Ti8C120H24O76Si120", "method": "Quenched from the melt with the learned potential PET-MAD, and partly relaxed in r²SCAN with the channel's inner planes held. The barriers use this stack's line-up, HSE06 edges for the channel, and dielectric-dependent PBE0 edges for the vibrating glass. The channel is two mirrored halves, whose backs are capped with hydrogen and face each other across a gap.", "check_against_measurements": {"summary": "Barriers for holes were compared with 18 photoemission values from three groups, mostly of simple oxides on GaN. A change of insulator within one group's values was 0.63 eV off, against 1.03 eV for predicting no change, but among the metal oxides alone it was hardly better than predicting no change. Barriers for electrons failed the same check (1.6 eV off, no better than no change), and oxynitrides, the interface's own dipole and the other properties are unchecked.", "properties": {"barrier for holes": {"bar": "missed, with an error in a change of 0.63 eV, where 0.5 was allowed and predicting no change gives 1.03", "least_change_taken_as_resolved": "0.65 eV"}}, "failed": {"barrier for electrons": "an error in a change of 1.63 eV, against a bar of 0.50 and 1.60 for predicting no change"}}, "known_limit": "Against 12 measured cases on GaN and SiC, ten of this method's conduction edges were within about 0.8 eV, as often high as low. MgO's was about 3 eV too low, and that of an oxide of Al and Ti 1.5 eV too high. So a change in the barrier for electrons between insulators was no better than predicting none.", "caveats": ["By our own rule, a cell is partly crystallised if its cations' strongest Bragg peak is over half a perfect crystal's. Glassy ones have 0.15 to 0.4 of it, and some lie between.", "The hybrid's gaps of these glasses can miss those of real films by about 2 eV either way. Silica's is 9.9 eV against a measured 8.9 (Afanas'ev and Stesmans, 2000), and MgO's barriers on GaN are 2.3 eV for holes and 0.1 for electrons, against a measured 1.2 and 2.8 (Supardan and colleagues, 2019)."], "why_null": "On GaN, this method put the conduction edge about 3 eV too low for MgO, and 1.5 eV too high for an oxide of Al and Ti, so it gives no barrier for electrons for insulators like those.", "against_photoemission": "This very pair wasn't compared. In the check's Al₂O₃ on 4H-SiC, the insulator's conduction edge over the channel's valence edge is 0.82 eV below one group's measured value, and the barrier for holes is 0.71 eV above one group's measured value. This design may miss by another amount.", "quench_ps": 14.7, "partly_crystallised": false, "strongest_bragg_peak_of_the_cations": 0.265, "barriers_ev": {"electrons": null, "holes": 2.307}, "r2scan_gap_at_one_k_point_ev": 1.796, "largest_force_left_ev_angstrom": 0.046, "structure_from_learned_potential": {"lattice_angstrom": [[9.228, 5.328, 0.0], [-9.228, 5.328, 0.0], [0.0, 0.0, 42.772]], "sites_fractional": [["Si", 0.9964, 0.4996, 0.6403], ["Si", 0.174, 0.8411, 0.6442], ["Si", 0.9977, 0.0003, 0.6415], ["Si", 0.1612, 0.3317, 0.6403], ["Si", 0.3327, 0.6683, 0.6404], ["Si", 0.3307, 0.1689, 0.6409], ["Si", 0.4923, 0.5001, 0.64], ["Si", 0.6626, 0.8321, 0.6412], ["Si", 0.5002, 0.9999, 0.6413], ["Si", 0.666, 0.3348, 0.641], ["Si", 0.8307, 0.667, 0.6421], ["Si", 0.8292, 0.1675, 0.6412], ["C", 0.1652, 0.6694, 0.6278], ["C", 0.3354, 0.0041, 0.6267], ["C", 0.1636, 0.1655, 0.6259], ["C", 0.3279, 0.5002, 0.6252], ["C", 0.4988, 0.834, 0.6254], ["C", 0.4985, 0.3352, 0.6269], ["C", 0.6634, 0.6663, 0.6267], ["C", 0.8305, 0.9999, 0.6271], ["C", 0.6641, 0.1673, 0.626], ["C", 0.8312, 0.5017, 0.626], ["C", 0.0015, 0.8342, 0.6282], ["C", 0.9958, 0.3324, 0.626], ["Si", 0.1663, 0.6676, 0.5826], ["Si", 0.3336, 0.0007, 0.5823], ["Si", 0.1659, 0.166, 0.5819], ["Si", 0.3323, 0.5002, 0.5816], ["Si", 0.5, 0.8335, 0.5817], ["Si", 0.4999, 0.3335, 0.5822], ["Si", 0.6661, 0.6667, 0.5822], ["Si", 0.8328, 0.0001, 0.5823], ["Si", 0.666, 0.1667, 0.582], ["Si", 0.8329, 0.5004, 0.582], ["Si", 0.0008, 0.8335, 0.5829], ["Si", 0.999, 0.3329, 0.5819], ["C", 0.1667, 0.5, 0.5672], ["C", 0.3333, 0.8333, 0.5672], ["C", 0.1667, 1.0, 0.5672], ["C", 0.3333, 0.3333, 0.5672], ["C", 0.5, 0.6667, 0.5672], ["C", 0.5, 0.1667, 0.5672], ["C", 0.6667, 0.5, 0.5672], ["C", 0.8333, 0.8333, 0.5672], ["C", 0.6667, 1.0, 0.5672], ["C", 0.8333, 0.3333, 0.5672], ["C", 0.0, 0.6667, 0.5672], ["C", 0.0, 0.1667, 0.5672], ["Si", 0.1667, 0.5, 0.523], ["Si", 0.3333, 0.8333, 0.523], ["Si", 0.1667, 1.0, 0.523], ["Si", 0.3333, 0.3333, 0.523], ["Si", 0.5, 0.6667, 0.523], ["Si", 0.5, 0.1667, 0.523], ["Si", 0.6667, 0.5, 0.523], ["Si", 0.8333, 0.8333, 0.523], ["Si", 0.6667, 1.0, 0.523], ["Si", 0.8333, 0.3333, 0.523], ["Si", 0.0, 0.6667, 0.523], ["Si", 0.0, 0.1667, 0.523], ["C", 0.1667, 0.6667, 0.5082], ["C", 0.3333, 0.0, 0.5082], ["C", 0.1667, 0.1667, 0.5082], ["C", 0.3333, 0.5, 0.5082], ["C", 0.5, 0.8333, 0.5082], ["C", 0.5, 0.3333, 0.5082], ["C", 0.6667, 0.6667, 0.5082], ["C", 0.8333, 0.0, 0.5082], ["C", 0.6667, 0.1667, 0.5082], ["C", 0.8333, 0.5, 0.5082], ["C", 0.0, 0.8333, 0.5082], ["C", 0.0, 0.3333, 0.5082], ["Si", 0.1667, 0.6667, 0.4641], ["Si", 0.3333, 0.0, 0.4641], ["Si", 0.1667, 0.1667, 0.4641], ["Si", 0.3333, 0.5, 0.4641], ["Si", 0.5, 0.8333, 0.4641], ["Si", 0.5, 0.3333, 0.4641], ["Si", 0.6667, 0.6667, 0.4641], ["Si", 0.8333, 0.0, 0.4641], ["Si", 0.6667, 0.1667, 0.4641], ["Si", 0.8333, 0.5, 0.4641], ["Si", 0.0, 0.8333, 0.4641], ["Si", 0.0, 0.3333, 0.4641], ["C", 1.0, 0.5, 0.4495], ["C", 0.1667, 0.8333, 0.4495], ["C", 0.0, 0.0, 0.4495], ["C", 0.1667, 0.3333, 0.4495], ["C", 0.3333, 0.6667, 0.4495], ["C", 0.3333, 0.1667, 0.4495], ["C", 0.5, 0.5, 0.4495], ["C", 0.6667, 0.8333, 0.4495], ["C", 0.5, 1.0, 0.4495], ["C", 0.6667, 0.3333, 0.4495], ["C", 0.8333, 0.6667, 0.4495], ["C", 0.8333, 0.1667, 0.4495], ["Si", 1.0, 0.5, 0.4052], ["Si", 0.1667, 0.8333, 0.4052], ["Si", 0.0, 0.0, 0.4052], ["Si", 0.1667, 0.3333, 0.4052], ["Si", 0.3333, 0.6667, 0.4052], ["Si", 0.3333, 0.1667, 0.4052], ["Si", 0.5, 0.5, 0.4052], ["Si", 0.6667, 0.8333, 0.4052], ["Si", 0.5, 1.0, 0.4052], ["Si", 0.6667, 0.3333, 0.4052], ["Si", 0.8333, 0.6667, 0.4052], ["Si", 0.8333, 0.1667, 0.4052], ["C", 0.1667, 0.6667, 0.3905], ["C", 0.3333, 0.0, 0.3905], ["C", 0.1667, 0.1667, 0.3905], ["C", 0.3333, 0.5, 0.3905], ["C", 0.5, 0.8333, 0.3905], ["C", 0.5, 0.3333, 0.3905], ["C", 0.6667, 0.6667, 0.3905], ["C", 0.8333, 0.0, 0.3905], ["C", 0.6667, 0.1667, 0.3905], ["C", 0.8333, 0.5, 0.3905], ["C", 0.0, 0.8333, 0.3905], ["C", 0.0, 0.3333, 0.3905], ["H", 0.1667, 0.6667, 0.3655], ["H", 0.3333, 0.0, 0.3655], ["H", 0.1667, 0.1667, 0.3655], ["H", 0.3333, 0.5, 0.3655], ["H", 0.5, 0.8333, 0.3655], ["H", 0.5, 0.3333, 0.3655], ["H", 0.6667, 0.6667, 0.3655], ["H", 0.8333, 0.0, 0.3655], ["H", 0.6667, 0.1667, 0.3655], ["H", 0.8333, 0.5, 0.3655], ["H", 0.0, 0.8333, 0.3655], ["H", 0.0, 0.3333, 0.3655], ["Si", 0.0067, 0.5074, 0.9986], ["Si", 0.177, 0.8364, 0.9976], ["Si", 0.0046, 0.0091, 0.003], ["Si", 0.1752, 0.3398, 0.0001], ["Si", 0.3386, 0.6698, 0.0008], ["Si", 0.3355, 0.1713, 0.0016], ["Si", 0.5025, 0.5004, 0.0014], ["Si", 0.672, 0.8455, 0.9993], ["Si", 0.502, 0.0041, 0.0013], ["Si", 0.6639, 0.335, 0.9994], ["Si", 0.8382, 0.6754, 0.9997], ["Si", 0.8371, 0.1753, 0.9983], ["C", 0.1713, 0.6705, 0.0146], ["C", 0.3354, 0.0036, 0.0147], ["C", 0.1705, 0.1728, 0.0159], ["C", 0.3381, 0.504, 0.0158], ["C", 0.5041, 0.8378, 0.0149], ["C", 0.502, 0.3362, 0.0163], ["C", 0.6695, 0.6738, 0.0133], ["C", 0.8357, 0.0078, 0.0152], ["C", 0.6706, 0.1717, 0.0143], ["C", 0.8356, 0.5046, 0.0128], ["C", 0.0073, 0.8387, 0.0136], ["C", 0.0046, 0.3382, 0.013], ["Si", 0.1672, 0.6673, 0.0586], ["Si", 0.3332, 0.0001, 0.0589], ["Si", 0.1674, 0.1681, 0.0596], ["Si", 0.3339, 0.5004, 0.0594], ["Si", 0.5009, 0.8338, 0.059], ["Si", 0.5004, 0.3337, 0.0596], ["Si", 0.667, 0.6682, 0.0585], ["Si", 0.8331, 0.0016, 0.0591], ["Si", 0.6676, 0.1676, 0.0586], ["Si", 0.8337, 0.5009, 0.0581], ["Si", 0.0017, 0.8337, 0.0585], ["Si", 0.0006, 0.3339, 0.0582], ["C", 0.1667, 0.5, 0.0735], ["C", 0.3333, 0.8333, 0.0735], ["C", 0.1667, 1.0, 0.0735], ["C", 0.3333, 0.3333, 0.0735], ["C", 0.5, 0.6667, 0.0735], ["C", 0.5, 0.1667, 0.0735], ["C", 0.6667, 0.5, 0.0735], ["C", 0.8333, 0.8333, 0.0735], ["C", 0.6667, 1.0, 0.0735], ["C", 0.8333, 0.3333, 0.0735], ["C", 0.0, 0.6667, 0.0735], ["C", 0.0, 0.1667, 0.0735], ["Si", 0.1667, 0.5, 0.1177], ["Si", 0.3333, 0.8333, 0.1177], ["Si", 0.1667, 1.0, 0.1177], ["Si", 0.3333, 0.3333, 0.1177], ["Si", 0.5, 0.6667, 0.1177], ["Si", 0.5, 0.1667, 0.1177], ["Si", 0.6667, 0.5, 0.1177], ["Si", 0.8333, 0.8333, 0.1177], ["Si", 0.6667, 1.0, 0.1177], ["Si", 0.8333, 0.3333, 0.1177], ["Si", 0.0, 0.6667, 0.1177], ["Si", 0.0, 0.1667, 0.1177], ["C", 0.1667, 0.6667, 0.1325], ["C", 0.3333, 0.0, 0.1325], ["C", 0.1667, 0.1667, 0.1325], ["C", 0.3333, 0.5, 0.1325], ["C", 0.5, 0.8333, 0.1325], ["C", 0.5, 0.3333, 0.1325], ["C", 0.6667, 0.6667, 0.1325], ["C", 0.8333, 0.0, 0.1325], ["C", 0.6667, 0.1667, 0.1325], ["C", 0.8333, 0.5, 0.1325], ["C", 0.0, 0.8333, 0.1325], ["C", 0.0, 0.3333, 0.1325], ["Si", 0.1667, 0.6667, 0.1766], ["Si", 0.3333, 0.0, 0.1766], ["Si", 0.1667, 0.1667, 0.1766], ["Si", 0.3333, 0.5, 0.1766], ["Si", 0.5, 0.8333, 0.1766], ["Si", 0.5, 0.3333, 0.1766], ["Si", 0.6667, 0.6667, 0.1766], ["Si", 0.8333, 0.0, 0.1766], ["Si", 0.6667, 0.1667, 0.1766], ["Si", 0.8333, 0.5, 0.1766], ["Si", 0.0, 0.8333, 0.1766], ["Si", 0.0, 0.3333, 0.1766], ["C", 1.0, 0.5, 0.1912], ["C", 0.1667, 0.8333, 0.1912], ["C", 0.0, 0.0, 0.1912], ["C", 0.1667, 0.3333, 0.1912], ["C", 0.3333, 0.6667, 0.1912], ["C", 0.3333, 0.1667, 0.1912], ["C", 0.5, 0.5, 0.1912], ["C", 0.6667, 0.8333, 0.1912], ["C", 0.5, 1.0, 0.1912], ["C", 0.6667, 0.3333, 0.1912], ["C", 0.8333, 0.6667, 0.1912], ["C", 0.8333, 0.1667, 0.1912], ["Si", 1.0, 0.5, 0.2355], ["Si", 0.1667, 0.8333, 0.2355], ["Si", 0.0, 0.0, 0.2355], ["Si", 0.1667, 0.3333, 0.2355], ["Si", 0.3333, 0.6667, 0.2355], ["Si", 0.3333, 0.1667, 0.2355], ["Si", 0.5, 0.5, 0.2355], ["Si", 0.6667, 0.8333, 0.2355], ["Si", 0.5, 1.0, 0.2355], ["Si", 0.6667, 0.3333, 0.2355], ["Si", 0.8333, 0.6667, 0.2355], ["Si", 0.8333, 0.1667, 0.2355], ["C", 0.1667, 0.6667, 0.2502], ["C", 0.3333, 0.0, 0.2502], ["C", 0.1667, 0.1667, 0.2502], ["C", 0.3333, 0.5, 0.2502], ["C", 0.5, 0.8333, 0.2502], ["C", 0.5, 0.3333, 0.2502], ["C", 0.6667, 0.6667, 0.2502], ["C", 0.8333, 0.0, 0.2502], ["C", 0.6667, 0.1667, 0.2502], ["C", 0.8333, 0.5, 0.2502], ["C", 0.0, 0.8333, 0.2502], ["C", 0.0, 0.3333, 0.2502], ["H", 0.1667, 0.6667, 0.2752], ["H", 0.3333, 0.0, 0.2752], ["H", 0.1667, 0.1667, 0.2752], ["H", 0.3333, 0.5, 0.2752], ["H", 0.5, 0.8333, 0.2752], ["H", 0.5, 0.3333, 0.2752], ["H", 0.6667, 0.6667, 0.2752], ["H", 0.8333, 0.0, 0.2752], ["H", 0.6667, 0.1667, 0.2752], ["H", 0.8333, 0.5, 0.2752], ["H", 0.0, 0.8333, 0.2752], ["H", 0.0, 0.3333, 0.2752], ["Al", 0.495, 0.3302, 0.9398], ["Al", 0.5456, 0.1197, 0.7607], ["O", 0.6971, 0.882, 0.9598], ["Al", 0.1633, 0.5371, 0.7426], ["O", 0.3754, 0.3737, 0.7871], ["Ti", 0.0722, 0.9828, 0.8311], ["O", 0.1247, 0.9663, 0.7335], ["O", 0.7141, 0.0444, 0.8389], ["Ti", 0.8328, 0.3537, 0.7034], ["Ti", 0.4781, 0.6671, 0.7078], ["O", 0.6967, 0.1555, 0.7322], ["O", 0.5328, 0.952, 0.7839], ["O", 0.3533, 0.5545, 0.8357], ["O", 0.4639, 0.4964, 0.6781], ["O", 0.2161, 0.8458, 0.7965], ["O", 0.8212, 0.4984, 0.7314], ["Al", 0.335, 0.873, 0.9288], ["O", 0.8099, 0.1656, 0.6797], ["O", 0.5018, 0.8301, 0.7248], ["O", 0.0072, 0.3386, 0.8413], ["Al", 0.6004, 0.9779, 0.8731], ["O", 0.7403, 0.7428, 0.9127], ["O", 0.5463, 0.2067, 0.8755], ["O", 0.5056, 0.9514, 0.9101], ["Al", 0.8559, 0.876, 0.9406], ["O", 0.9372, 0.5887, 0.7935], ["O", 0.1998, 0.8307, 0.9598], ["O", 0.9679, 0.6666, 0.9108], ["O", 0.1777, 0.5553, 0.7855], ["O", 0.4907, 0.4831, 0.9624], ["Al", 0.0717, 0.8459, 0.8948], ["O", 0.2016, 0.7068, 0.7322], ["Al", 0.7884, 0.6112, 0.9237], ["Ti", 0.1578, 0.143, 0.9313], ["Al", 0.7851, 0.7384, 0.7822], ["O", 0.804, 0.2819, 0.7844], ["O", 0.636, 0.3271, 0.9622], ["O", 0.6337, 0.5938, 0.859], ["O", 0.3279, 0.2654, 0.7335], ["O", 0.5843, 0.3062, 0.758], ["Al", 0.7636, 0.6207, 0.7174], ["O", 0.5021, 0.9947, 0.9634], ["O", 0.2136, 0.8702, 0.6816], ["O", 0.9909, 0.9983, 0.6802], ["O", 0.5362, 0.7845, 0.8728], ["Ti", 0.6349, 0.4032, 0.8662], ["O", 0.2015, 0.351, 0.9617], ["Al", 0.3743, 0.2198, 0.8125], ["O", 0.8143, 0.4558, 0.8555], ["Ti", 0.8755, 0.1813, 0.754], ["O", 0.8394, 0.7026, 0.9612], ["O", 0.0965, 0.2783, 0.7956], ["O", 0.1593, 0.3247, 0.678], ["O", 0.837, 0.0553, 0.7888], ["Al", 0.3606, 0.1227, 0.8817], ["O", 0.979, 0.4178, 0.9025], ["O", 0.8218, 0.6662, 0.6798], ["Al", 0.3523, 0.5155, 0.9443], ["Al", 0.3081, 0.3621, 0.7004], ["Al", 0.1303, 0.9189, 0.7722], ["O", 0.6519, 0.8305, 0.68], ["O", 0.203, 0.0961, 0.7901], ["Ti", 0.7868, 0.437, 0.7742], ["O", 0.5066, 0.988, 0.6798], ["O", 0.9994, 0.0236, 0.965], ["O", 0.5813, 0.5679, 0.7296], ["O", 0.326, 0.1845, 0.6794], ["O", 0.9769, 0.4781, 0.6785], ["O", 0.458, 0.1235, 0.7994], ["O", 0.0148, 0.5132, 0.9609], ["O", 0.504, 0.3721, 0.8333], ["O", 0.9753, 0.0598, 0.8451], ["Al", 0.1139, 0.6589, 0.8051], ["O", 0.6799, 0.337, 0.6795], ["Al", 0.9163, 0.2397, 0.9184], ["O", 0.2703, 0.1142, 0.8466], ["O", 0.7951, 0.9994, 0.7288], ["Al", 0.9763, 0.4604, 0.8616], ["Al", 0.5788, 0.6629, 0.8897], ["O", 0.3938, 0.019, 0.7333], ["Al", 0.0717, 0.5859, 0.9239], ["O", 0.0449, 0.1568, 0.7416], ["Al", 0.3347, 0.8423, 0.7084], ["Al", 0.6638, 0.9312, 0.8042], ["Al", 0.6494, 0.0163, 0.9386], ["Al", 0.5116, 0.4214, 0.7574], ["O", 0.8408, 0.7794, 0.7414], ["O", 0.7626, 0.0851, 0.9037], ["O", 0.986, 0.373, 0.7356], ["Al", 0.1981, 0.2398, 0.7679], ["O", 0.4071, 0.8872, 0.8476], ["O", 0.4129, 0.5479, 0.9072], ["O", 0.9664, 0.8605, 0.7946], ["O", 0.6459, 0.7549, 0.8036], ["O", 0.2432, 0.6987, 0.9056], ["Ti", 0.9504, 0.9735, 0.721], ["Al", 0.528, 0.5554, 0.8236], ["Al", 0.4006, 0.9461, 0.8101], ["O", 0.0686, 0.2212, 0.9137], ["O", 0.8242, 0.1757, 0.9588], ["Al", 0.2938, 0.0871, 0.7147], ["O", 0.3333, 0.1825, 0.9636], ["O", 0.1422, 0.6138, 0.8451], ["Al", 0.6594, 0.9987, 0.7029], ["O", 0.3069, 0.5049, 0.7273], ["O", 0.2597, 0.959, 0.9034], ["O", 0.348, 0.6607, 0.9629], ["O", 0.3463, 0.6827, 0.6789], ["O", 0.639, 0.4502, 0.9114], ["Al", 0.9133, 0.1618, 0.8243], ["O", 0.0146, 0.953, 0.9148], ["Al", 0.3393, 0.7024, 0.8639], ["O", 0.0422, 0.8358, 0.8554], ["O", 0.3451, 0.2403, 0.9101], ["O", 0.672, 0.5443, 0.7858], ["Al", 0.1767, 0.4434, 0.817]]}, "structure_after_r2scan": {"lattice_angstrom": [[9.228, 5.328, 0.0], [-9.228, 5.328, 0.0], [0.0, 0.0, 42.772]], "sites_fractional": [["Si", 0.9947, 0.4951, 0.6403], ["Si", 0.1722, 0.8374, 0.6431], ["Si", 0.9965, 0.9969, 0.6414], ["Si", 0.1608, 0.3286, 0.6403], ["Si", 0.3322, 0.6651, 0.6403], ["Si", 0.3293, 0.1652, 0.6406], ["Si", 0.4912, 0.4961, 0.6397], ["Si", 0.6616, 0.8283, 0.6408], ["Si", 0.5002, 0.9958, 0.6408], ["Si", 0.6651, 0.3307, 0.6407], ["Si", 0.8287, 0.6624, 0.6421], ["Si", 0.8282, 0.1636, 0.6407], ["C", 0.164, 0.6661, 0.628], ["C", 0.3346, 0.0009, 0.6267], ["C", 0.1627, 0.1625, 0.6258], ["C", 0.3273, 0.4975, 0.6251], ["C", 0.4978, 0.8303, 0.625], ["C", 0.4973, 0.3314, 0.6269], ["C", 0.6625, 0.6626, 0.6267], ["C", 0.8301, 0.9969, 0.6269], ["C", 0.6634, 0.1641, 0.6257], ["C", 0.8305, 0.4987, 0.626], ["C", 0.9998, 0.8307, 0.6283], ["C", 0.9957, 0.3295, 0.6259], ["Si", 0.166, 0.6669, 0.5826], ["Si", 0.3337, 0.0003, 0.5822], ["Si", 0.1657, 0.1655, 0.5819], ["Si", 0.3322, 0.4999, 0.5816], ["Si", 0.4998, 0.8328, 0.5816], ["Si", 0.4997, 0.3328, 0.5821], ["Si", 0.6657, 0.6659, 0.5822], ["Si", 0.8328, 0.9996, 0.5823], ["Si", 0.6659, 0.1661, 0.5819], ["Si", 0.8327, 0.4998, 0.582], ["Si", 0.0004, 0.8327, 0.5829], ["Si", 0.9991, 0.3323, 0.5819], ["C", 0.1667, 0.5, 0.5672], ["C", 0.3333, 0.8333, 0.5672], ["C", 0.1667, 1.0, 0.5672], ["C", 0.3333, 0.3333, 0.5672], ["C", 0.5, 0.6667, 0.5672], ["C", 0.5, 0.1667, 0.5672], ["C", 0.6667, 0.5, 0.5672], ["C", 0.8333, 0.8333, 0.5672], ["C", 0.6667, 1.0, 0.5672], ["C", 0.8333, 0.3333, 0.5672], ["C", 0.0, 0.6667, 0.5672], ["C", 0.0, 0.1667, 0.5672], ["Si", 0.1667, 0.5, 0.523], ["Si", 0.3333, 0.8333, 0.523], ["Si", 0.1667, 1.0, 0.523], ["Si", 0.3333, 0.3333, 0.523], ["Si", 0.5, 0.6667, 0.523], ["Si", 0.5, 0.1667, 0.523], ["Si", 0.6667, 0.5, 0.523], ["Si", 0.8333, 0.8333, 0.523], ["Si", 0.6667, 1.0, 0.523], ["Si", 0.8333, 0.3333, 0.523], ["Si", 0.0, 0.6667, 0.523], ["Si", 0.0, 0.1667, 0.523], ["C", 0.1667, 0.6667, 0.5082], ["C", 0.3333, 0.0, 0.5082], ["C", 0.1667, 0.1667, 0.5082], ["C", 0.3333, 0.5, 0.5082], ["C", 0.5, 0.8333, 0.5082], ["C", 0.5, 0.3333, 0.5082], ["C", 0.6667, 0.6667, 0.5082], ["C", 0.8333, 0.0, 0.5082], ["C", 0.6667, 0.1667, 0.5082], ["C", 0.8333, 0.5, 0.5082], ["C", 0.0, 0.8333, 0.5082], ["C", 0.0, 0.3333, 0.5082], ["Si", 0.1667, 0.6667, 0.4641], ["Si", 0.3333, 0.0, 0.4641], ["Si", 0.1667, 0.1667, 0.4641], ["Si", 0.3333, 0.5, 0.4641], ["Si", 0.5, 0.8333, 0.4641], ["Si", 0.5, 0.3333, 0.4641], ["Si", 0.6667, 0.6667, 0.4641], ["Si", 0.8333, 0.0, 0.4641], ["Si", 0.6667, 0.1667, 0.4641], ["Si", 0.8333, 0.5, 0.4641], ["Si", 0.0, 0.8333, 0.4641], ["Si", 0.0, 0.3333, 0.4641], ["C", 1.0, 0.5, 0.4495], ["C", 0.1667, 0.8333, 0.4495], ["C", 0.0, 0.0, 0.4495], ["C", 0.1667, 0.3333, 0.4495], ["C", 0.3333, 0.6667, 0.4495], ["C", 0.3333, 0.1667, 0.4495], ["C", 0.5, 0.5, 0.4495], ["C", 0.6667, 0.8333, 0.4495], ["C", 0.5, 1.0, 0.4495], ["C", 0.6667, 0.3333, 0.4495], ["C", 0.8333, 0.6667, 0.4495], ["C", 0.8333, 0.1667, 0.4495], ["Si", 1.0, 0.5, 0.4052], ["Si", 0.1667, 0.8333, 0.4052], ["Si", 0.0, 0.0, 0.4052], ["Si", 0.1667, 0.3333, 0.4052], ["Si", 0.3333, 0.6667, 0.4052], ["Si", 0.3333, 0.1667, 0.4052], ["Si", 0.5, 0.5, 0.4052], ["Si", 0.6667, 0.8333, 0.4052], ["Si", 0.5, 1.0, 0.4052], ["Si", 0.6667, 0.3333, 0.4052], ["Si", 0.8333, 0.6667, 0.4052], ["Si", 0.8333, 0.1667, 0.4052], ["C", 0.1667, 0.6667, 0.3905], ["C", 0.3333, 0.0, 0.3905], ["C", 0.1667, 0.1667, 0.3905], ["C", 0.3333, 0.5, 0.3905], ["C", 0.5, 0.8333, 0.3905], ["C", 0.5, 0.3333, 0.3905], ["C", 0.6667, 0.6667, 0.3905], ["C", 0.8333, 0.0, 0.3905], ["C", 0.6667, 0.1667, 0.3905], ["C", 0.8333, 0.5, 0.3905], ["C", 0.0, 0.8333, 0.3905], ["C", 0.0, 0.3333, 0.3905], ["H", 0.1667, 0.6667, 0.3655], ["H", 0.3333, 0.0, 0.3655], ["H", 0.1667, 0.1667, 0.3655], ["H", 0.3333, 0.5, 0.3655], ["H", 0.5, 0.8333, 0.3655], ["H", 0.5, 0.3333, 0.3655], ["H", 0.6667, 0.6667, 0.3655], ["H", 0.8333, 0.0, 0.3655], ["H", 0.6667, 0.1667, 0.3655], ["H", 0.8333, 0.5, 0.3655], ["H", 0.0, 0.8333, 0.3655], ["H", 0.0, 0.3333, 0.3655], ["Si", 0.0044, 0.5027, 0.9986], ["Si", 0.1763, 0.8327, 0.9974], ["Si", 0.0029, 0.0044, 0.0022], ["Si", 0.1727, 0.3378, 0.9996], ["Si", 0.3383, 0.6681, 0.0003], ["Si", 0.3333, 0.1676, 0.0015], ["Si", 0.501, 0.4969, 0.0011], ["Si", 0.671, 0.8401, 0.9994], ["Si", 0.5022, 0.0023, 0.0007], ["Si", 0.6629, 0.3322, 0.9993], ["Si", 0.8371, 0.6709, 0.9998], ["Si", 0.8355, 0.1706, 0.9982], ["C", 0.1702, 0.6668, 0.0143], ["C", 0.3352, 0.001, 0.0144], ["C", 0.1682, 0.1699, 0.0153], ["C", 0.3373, 0.502, 0.0154], ["C", 0.5036, 0.8355, 0.0146], ["C", 0.5004, 0.3332, 0.0161], ["C", 0.6684, 0.6696, 0.0133], ["C", 0.835, 0.004, 0.0148], ["C", 0.6701, 0.1695, 0.0141], ["C", 0.8346, 0.5014, 0.0128], ["C", 0.0063, 0.8356, 0.0134], ["C", 0.0026, 0.3347, 0.013], ["Si", 0.1672, 0.6667, 0.0584], ["Si", 0.3332, 0.9997, 0.0587], ["Si", 0.1669, 0.1676, 0.0592], ["Si", 0.3337, 0.5001, 0.0591], ["Si", 0.5008, 0.8334, 0.0588], ["Si", 0.4999, 0.3331, 0.0594], ["Si", 0.6666, 0.6673, 0.0585], ["Si", 0.833, 0.001, 0.0589], ["Si", 0.6676, 0.1673, 0.0585], ["Si", 0.8335, 0.5002, 0.058], ["Si", 0.0018, 0.8333, 0.0583], ["Si", 0.0002, 0.3331, 0.0581], ["C", 0.1667, 0.5, 0.0735], ["C", 0.3333, 0.8333, 0.0735], ["C", 0.1667, 1.0, 0.0735], ["C", 0.3333, 0.3333, 0.0735], ["C", 0.5, 0.6667, 0.0735], ["C", 0.5, 0.1667, 0.0735], ["C", 0.6667, 0.5, 0.0735], ["C", 0.8333, 0.8333, 0.0735], ["C", 0.6667, 1.0, 0.0735], ["C", 0.8333, 0.3333, 0.0735], ["C", 0.0, 0.6667, 0.0735], ["C", 0.0, 0.1667, 0.0735], ["Si", 0.1667, 0.5, 0.1177], ["Si", 0.3333, 0.8333, 0.1177], ["Si", 0.1667, 1.0, 0.1177], ["Si", 0.3333, 0.3333, 0.1177], ["Si", 0.5, 0.6667, 0.1177], ["Si", 0.5, 0.1667, 0.1177], ["Si", 0.6667, 0.5, 0.1177], ["Si", 0.8333, 0.8333, 0.1177], ["Si", 0.6667, 1.0, 0.1177], ["Si", 0.8333, 0.3333, 0.1177], ["Si", 0.0, 0.6667, 0.1177], ["Si", 0.0, 0.1667, 0.1177], ["C", 0.1667, 0.6667, 0.1325], ["C", 0.3333, 0.0, 0.1325], ["C", 0.1667, 0.1667, 0.1325], ["C", 0.3333, 0.5, 0.1325], ["C", 0.5, 0.8333, 0.1325], ["C", 0.5, 0.3333, 0.1325], ["C", 0.6667, 0.6667, 0.1325], ["C", 0.8333, 0.0, 0.1325], ["C", 0.6667, 0.1667, 0.1325], ["C", 0.8333, 0.5, 0.1325], ["C", 0.0, 0.8333, 0.1325], ["C", 0.0, 0.3333, 0.1325], ["Si", 0.1667, 0.6667, 0.1766], ["Si", 0.3333, 0.0, 0.1766], ["Si", 0.1667, 0.1667, 0.1766], ["Si", 0.3333, 0.5, 0.1766], ["Si", 0.5, 0.8333, 0.1766], ["Si", 0.5, 0.3333, 0.1766], ["Si", 0.6667, 0.6667, 0.1766], ["Si", 0.8333, 0.0, 0.1766], ["Si", 0.6667, 0.1667, 0.1766], ["Si", 0.8333, 0.5, 0.1766], ["Si", 0.0, 0.8333, 0.1766], ["Si", 0.0, 0.3333, 0.1766], ["C", 1.0, 0.5, 0.1912], ["C", 0.1667, 0.8333, 0.1912], ["C", 0.0, 0.0, 0.1912], ["C", 0.1667, 0.3333, 0.1912], ["C", 0.3333, 0.6667, 0.1912], ["C", 0.3333, 0.1667, 0.1912], ["C", 0.5, 0.5, 0.1912], ["C", 0.6667, 0.8333, 0.1912], ["C", 0.5, 1.0, 0.1912], ["C", 0.6667, 0.3333, 0.1912], ["C", 0.8333, 0.6667, 0.1912], ["C", 0.8333, 0.1667, 0.1912], ["Si", 1.0, 0.5, 0.2355], ["Si", 0.1667, 0.8333, 0.2355], ["Si", 0.0, 0.0, 0.2355], ["Si", 0.1667, 0.3333, 0.2355], ["Si", 0.3333, 0.6667, 0.2355], ["Si", 0.3333, 0.1667, 0.2355], ["Si", 0.5, 0.5, 0.2355], ["Si", 0.6667, 0.8333, 0.2355], ["Si", 0.5, 1.0, 0.2355], ["Si", 0.6667, 0.3333, 0.2355], ["Si", 0.8333, 0.6667, 0.2355], ["Si", 0.8333, 0.1667, 0.2355], ["C", 0.1667, 0.6667, 0.2502], ["C", 0.3333, 0.0, 0.2502], ["C", 0.1667, 0.1667, 0.2502], ["C", 0.3333, 0.5, 0.2502], ["C", 0.5, 0.8333, 0.2502], ["C", 0.5, 0.3333, 0.2502], ["C", 0.6667, 0.6667, 0.2502], ["C", 0.8333, 0.0, 0.2502], ["C", 0.6667, 0.1667, 0.2502], ["C", 0.8333, 0.5, 0.2502], ["C", 0.0, 0.8333, 0.2502], ["C", 0.0, 0.3333, 0.2502], ["H", 0.1667, 0.6667, 0.2752], ["H", 0.3333, 0.0, 0.2752], ["H", 0.1667, 0.1667, 0.2752], ["H", 0.3333, 0.5, 0.2752], ["H", 0.5, 0.8333, 0.2752], ["H", 0.5, 0.3333, 0.2752], ["H", 0.6667, 0.6667, 0.2752], ["H", 0.8333, 0.0, 0.2752], ["H", 0.6667, 0.1667, 0.2752], ["H", 0.8333, 0.5, 0.2752], ["H", 0.0, 0.8333, 0.2752], ["H", 0.0, 0.3333, 0.2752], ["Al", 0.4884, 0.3196, 0.9397], ["Al", 0.5332, 0.0958, 0.7592], ["O", 0.6943, 0.8684, 0.9597], ["Al", 0.1548, 0.5186, 0.7423], ["O", 0.3737, 0.356, 0.7888], ["Ti", 0.0663, 0.9555, 0.831], ["O", 0.1154, 0.9435, 0.7327], ["O", 0.7078, 0.0182, 0.839], ["Ti", 0.8293, 0.3391, 0.7027], ["Ti", 0.4736, 0.6458, 0.7085], ["O", 0.688, 0.1357, 0.7317], ["O", 0.5263, 0.9282, 0.7829], ["O", 0.3441, 0.5285, 0.835], ["O", 0.4598, 0.4854, 0.6779], ["O", 0.2087, 0.8219, 0.7954], ["O", 0.814, 0.4798, 0.7314], ["Al", 0.3265, 0.8419, 0.9287], ["O", 0.808, 0.1586, 0.6793], ["O", 0.4986, 0.8131, 0.7242], ["O", 0.9967, 0.3112, 0.841], ["Al", 0.595, 0.9485, 0.8733], ["O", 0.7361, 0.7249, 0.9119], ["O", 0.5427, 0.1821, 0.8762], ["O", 0.4983, 0.9165, 0.9104], ["Al", 0.8517, 0.8602, 0.9399], ["O", 0.9282, 0.5697, 0.7922], ["O", 0.2001, 0.8254, 0.9598], ["O", 0.9579, 0.643, 0.9106], ["O", 0.1672, 0.5329, 0.785], ["O", 0.4869, 0.4771, 0.962], ["Al", 0.0676, 0.8215, 0.8946], ["O", 0.1918, 0.6867, 0.7308], ["Al", 0.7813, 0.5926, 0.9246], ["Ti", 0.1532, 0.1227, 0.9303], ["Al", 0.7793, 0.7155, 0.7827], ["O", 0.7987, 0.2629, 0.7836], ["O", 0.6356, 0.3264, 0.9619], ["O", 0.6228, 0.5653, 0.8576], ["O", 0.324, 0.2621, 0.735], ["O", 0.576, 0.2839, 0.7573], ["Al", 0.7594, 0.6036, 0.7173], ["O", 0.5054, 0.9936, 0.9628], ["O", 0.2144, 0.8681, 0.6814], ["O", 0.9929, 0.9913, 0.6801], ["O", 0.532, 0.7577, 0.8711], ["Ti", 0.6286, 0.3788, 0.8663], ["O", 0.1962, 0.3519, 0.9612], ["Al", 0.3669, 0.1919, 0.8125], ["O", 0.8063, 0.4304, 0.854], ["Ti", 0.8685, 0.1628, 0.7541], ["O", 0.8365, 0.6923, 0.9611], ["O", 0.091, 0.2575, 0.7951], ["O", 0.16, 0.3184, 0.6778], ["O", 0.8298, 0.035, 0.7885], ["Al", 0.3567, 0.0968, 0.8817], ["O", 0.967, 0.3916, 0.9021], ["O", 0.8182, 0.658, 0.6799], ["Al", 0.3488, 0.5105, 0.944], ["Al", 0.3053, 0.3403, 0.6998], ["Al", 0.1257, 0.899, 0.7715], ["O", 0.6516, 0.8252, 0.6793], ["O", 0.1978, 0.0754, 0.7896], ["Ti", 0.7752, 0.4144, 0.7741], ["O", 0.5055, 0.9796, 0.6791], ["O", 0.9958, 0.0108, 0.9639], ["O", 0.5759, 0.5476, 0.7294], ["O", 0.3193, 0.1718, 0.6798], ["O", 0.973, 0.4693, 0.6784], ["O", 0.4487, 0.0965, 0.798], ["O", 0.0086, 0.5026, 0.9609], ["O", 0.4983, 0.3401, 0.8336], ["O", 0.9722, 0.0358, 0.8449], ["Al", 0.1027, 0.6358, 0.8049], ["O", 0.6783, 0.3297, 0.679], ["Al", 0.909, 0.217, 0.919], ["O", 0.265, 0.0841, 0.8463], ["O", 0.7904, 0.985, 0.728], ["Al", 0.9664, 0.4333, 0.8612], ["Al", 0.5737, 0.637, 0.8888], ["O", 0.3834, 0.9931, 0.7316], ["Al", 0.0584, 0.5588, 0.9232], ["O", 0.0378, 0.135, 0.7419], ["Al", 0.3333, 0.8162, 0.7079], ["Al", 0.656, 0.9072, 0.8038], ["Al", 0.6431, 0.9959, 0.9386], ["Al", 0.499, 0.3959, 0.7566], ["O", 0.8326, 0.7605, 0.7416], ["O", 0.7562, 0.062, 0.9039], ["O", 0.9806, 0.3533, 0.7347], ["Al", 0.1936, 0.2203, 0.7679], ["O", 0.3994, 0.8572, 0.8463], ["O", 0.4064, 0.5269, 0.9066], ["O", 0.9622, 0.8401, 0.7942], ["O", 0.6399, 0.7331, 0.8026], ["O", 0.2304, 0.6687, 0.9055], ["Ti", 0.9432, 0.9558, 0.7209], ["Al", 0.5157, 0.5195, 0.8218], ["Al", 0.3935, 0.9198, 0.8091], ["O", 0.0627, 0.2007, 0.9132], ["O", 0.822, 0.164, 0.9585], ["Al", 0.2696, 0.0285, 0.7077], ["O", 0.329, 0.1772, 0.9632], ["O", 0.1322, 0.5843, 0.8441], ["Al", 0.6543, 0.9841, 0.7023], ["O", 0.3039, 0.4959, 0.7265], ["O", 0.2565, 0.931, 0.9021], ["O", 0.3513, 0.6621, 0.9619], ["O", 0.3434, 0.6769, 0.6788], ["O", 0.6303, 0.4353, 0.9107], ["Al", 0.9056, 0.1346, 0.8246], ["O", 0.0135, 0.9325, 0.9142], ["Al", 0.3359, 0.6734, 0.8621], ["O", 0.0335, 0.8071, 0.8553], ["O", 0.34, 0.2168, 0.9092], ["O", 0.6611, 0.5206, 0.7859], ["Al", 0.1663, 0.4207, 0.8168]]}, "definitions": "The barrier for holes is the channel's valence edge less the insulator's, and that for electrons is the insulator's conduction edge less the channel's. By our own rule, the glass's valence edge passes over one filled level for every 20 anions, which in oxides usually puts it 0.2 to 0.7 eV under the highest, and with nitrogen can put it further. Its conduction edge passes over up to as many empty levels that are spread over fewer than ten atoms.", "run_times": ["r²SCAN and HSE06 on the channel's crystal (8 atoms): 8 s on 16 vCPUs (Intel Xeon).", "melt, quench and vibrations of the glass with PET-MAD, 6 runs (117 atoms): 1,139 to 1,204 s each on 4 vCPUs (Intel Xeon).", "r²SCAN relaxation of the glass in the DFT code, 6 runs (117 atoms): 172 to 680 s each on 16 vCPUs (AMD EPYC, Intel Xeon).", "levels of the glass in the DFT code, once with HSE06 and twice with dielectric-dependent PBE0, 6 runs (117 atoms): 210 to 465 s each on 16 vCPUs (AMD EPYC).", "melt and quench of the insulator on the channel with PET-MAD, 10 runs (284 atoms): 703 to 1,539 s each on 16 vCPUs (AMD EPYC, Intel Xeon).", "r²SCAN relaxation of the stack in the DFT code, 10 runs (380 atoms): 174 to 293 s each on 16 vCPUs (AMD EPYC, Intel Xeon)."]}